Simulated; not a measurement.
{"material": "amorphous Al₀.₉Mg₀.₁O₁.₄₅ on 4H-SiC", "family": "amorphous insulators on GaN and silicon carbide", "design": {"channel": "4H-SiC", "host": "Al", "guest": "Mg", "share": 0.1, "nitrogen": 0}, "what": "one periodic stack of amorphous Al₀.₉Mg₀.₁O₁.₄₅ and 4H-SiC(0001), with two interfaces", "formula": "Al44Mg5C120H24O83Si120", "method": "Quenched from the melt with the learned potential PET-MAD, and partly relaxed in r²SCAN with the channel's inner planes held. The barriers use this stack's line-up, HSE06 edges for the channel, and dielectric-dependent PBE0 edges for the vibrating glass. The channel is two mirrored halves, whose backs are capped with hydrogen and face each other across a gap.", "check_against_measurements": {"summary": "Barriers for holes were compared with 18 photoemission values from three groups, mostly of simple oxides on GaN. A change of insulator within one group's values was 0.63 eV off, against 1.03 eV for predicting no change, but among the metal oxides alone it was hardly better than predicting no change. Barriers for electrons failed the same check (1.6 eV off, no better than no change), and oxynitrides, the interface's own dipole and the other properties are unchecked.", "properties": {"barrier for holes": {"bar": "missed, with an error in a change of 0.63 eV, where 0.5 was allowed and predicting no change gives 1.03", "least_change_taken_as_resolved": "0.65 eV"}}, "failed": {"barrier for electrons": "an error in a change of 1.63 eV, against a bar of 0.50 and 1.60 for predicting no change"}}, "known_limit": "Against 12 measured cases on GaN and SiC, ten of this method's conduction edges were within about 0.8 eV, as often high as low. MgO's was about 3 eV too low, and that of an oxide of Al and Ti 1.5 eV too high. So a change in the barrier for electrons between insulators was no better than predicting none.", "caveats": ["By our own rule, a cell is partly crystallised if its cations' strongest Bragg peak is over half a perfect crystal's. Glassy ones have 0.15 to 0.4 of it, and some lie between.", "The hybrid's gaps of these glasses can miss those of real films by about 2 eV either way. Silica's is 9.9 eV against a measured 8.9 (Afanas'ev and Stesmans, 2000), and MgO's barriers on GaN are 2.3 eV for holes and 0.1 for electrons, against a measured 1.2 and 2.8 (Supardan and colleagues, 2019)."], "against_photoemission": "This very pair wasn't compared. In the check's Al₂O₃ on 4H-SiC, the insulator's conduction edge over the channel's valence edge is 0.82 eV below one group's measured value, and the barrier for holes is 0.71 eV above one group's measured value. This design may miss by another amount.", "quench_ps": 13.8, "partly_crystallised": false, "strongest_bragg_peak_of_the_cations": 0.181, "barriers_ev": {"electrons": 0.514, "holes": 3.432}, "r2scan_gap_at_one_k_point_ev": 3.101, "largest_force_left_ev_angstrom": 0.074, "structure_from_learned_potential": {"lattice_angstrom": [[9.228, 5.328, 0.0], [-9.228, 5.328, 0.0], [0.0, 0.0, 44.877]], "sites_fractional": [["Si", 0.0018, 0.5007, 0.6104], ["Si", 0.1606, 0.8295, 0.6103], ["Si", 0.0033, 0.0053, 0.6113], ["Si", 0.1697, 0.3402, 0.6109], ["Si", 0.3343, 0.6693, 0.6101], ["Si", 0.3352, 0.1716, 0.6102], ["Si", 0.5002, 0.5026, 0.6111], ["Si", 0.6687, 0.8359, 0.613], ["Si", 0.4968, 0.9999, 0.6104], ["Si", 0.6699, 0.3344, 0.6103], ["Si", 0.8324, 0.6719, 0.6103], ["Si", 0.8353, 0.1678, 0.6109], ["C", 0.1668, 0.6658, 0.5963], ["C", 0.3298, 0.0005, 0.5972], ["C", 0.1693, 0.1729, 0.5972], ["C", 0.3347, 0.5038, 0.5964], ["C", 0.5014, 0.835, 0.5974], ["C", 0.5042, 0.3364, 0.5967], ["C", 0.6656, 0.6693, 0.5972], ["C", 0.8341, 0.0012, 0.5976], ["C", 0.6666, 0.1667, 0.597], ["C", 0.8354, 0.5024, 0.5976], ["C", 0.9994, 0.837, 0.5962], ["C", 0.0016, 0.3352, 0.5966], ["Si", 0.1665, 0.6661, 0.5543], ["Si", 0.3324, 0.0, 0.5548], ["Si", 0.167, 0.1678, 0.5548], ["Si", 0.3335, 0.5007, 0.5545], ["Si", 0.5005, 0.8333, 0.5549], ["Si", 0.5011, 0.3339, 0.5546], ["Si", 0.6663, 0.6675, 0.555], ["Si", 0.8331, 0.9997, 0.5551], ["Si", 0.6664, 0.1665, 0.5547], ["Si", 0.8336, 0.5002, 0.5547], ["Si", 0.9999, 0.8343, 0.5545], ["Si", 0.0005, 0.3336, 0.5545], ["C", 0.1667, 0.5, 0.5406], ["C", 0.3333, 0.8333, 0.5406], ["C", 0.1667, 1.0, 0.5406], ["C", 0.3333, 0.3333, 0.5406], ["C", 0.5, 0.6667, 0.5406], ["C", 0.5, 0.1667, 0.5406], ["C", 0.6667, 0.5, 0.5406], ["C", 0.8333, 0.8333, 0.5406], ["C", 0.6667, 1.0, 0.5406], ["C", 0.8333, 0.3333, 0.5406], ["C", 0.0, 0.6667, 0.5406], ["C", 0.0, 0.1667, 0.5406], ["Si", 0.1667, 0.5, 0.4984], ["Si", 0.3333, 0.8333, 0.4984], ["Si", 0.1667, 1.0, 0.4984], ["Si", 0.3333, 0.3333, 0.4984], ["Si", 0.5, 0.6667, 0.4984], ["Si", 0.5, 0.1667, 0.4984], ["Si", 0.6667, 0.5, 0.4984], ["Si", 0.8333, 0.8333, 0.4984], ["Si", 0.6667, 1.0, 0.4984], ["Si", 0.8333, 0.3333, 0.4984], ["Si", 0.0, 0.6667, 0.4984], ["Si", 0.0, 0.1667, 0.4984], ["C", 0.1667, 0.6667, 0.4844], ["C", 0.3333, 0.0, 0.4844], ["C", 0.1667, 0.1667, 0.4844], ["C", 0.3333, 0.5, 0.4844], ["C", 0.5, 0.8333, 0.4844], ["C", 0.5, 0.3333, 0.4844], ["C", 0.6667, 0.6667, 0.4844], ["C", 0.8333, 0.0, 0.4844], ["C", 0.6667, 0.1667, 0.4844], ["C", 0.8333, 0.5, 0.4844], ["C", 0.0, 0.8333, 0.4844], ["C", 0.0, 0.3333, 0.4844], ["Si", 0.1667, 0.6667, 0.4423], ["Si", 0.3333, 0.0, 0.4423], ["Si", 0.1667, 0.1667, 0.4423], ["Si", 0.3333, 0.5, 0.4423], ["Si", 0.5, 0.8333, 0.4423], ["Si", 0.5, 0.3333, 0.4423], ["Si", 0.6667, 0.6667, 0.4423], ["Si", 0.8333, 0.0, 0.4423], ["Si", 0.6667, 0.1667, 0.4423], ["Si", 0.8333, 0.5, 0.4423], ["Si", 0.0, 0.8333, 0.4423], ["Si", 0.0, 0.3333, 0.4423], ["C", 1.0, 0.5, 0.4284], ["C", 0.1667, 0.8333, 0.4284], ["C", 0.0, 0.0, 0.4284], ["C", 0.1667, 0.3333, 0.4284], ["C", 0.3333, 0.6667, 0.4284], ["C", 0.3333, 0.1667, 0.4284], ["C", 0.5, 0.5, 0.4284], ["C", 0.6667, 0.8333, 0.4284], ["C", 0.5, 1.0, 0.4284], ["C", 0.6667, 0.3333, 0.4284], ["C", 0.8333, 0.6667, 0.4284], ["C", 0.8333, 0.1667, 0.4284], ["Si", 1.0, 0.5, 0.3862], ["Si", 0.1667, 0.8333, 0.3862], ["Si", 0.0, 0.0, 0.3862], ["Si", 0.1667, 0.3333, 0.3862], ["Si", 0.3333, 0.6667, 0.3862], ["Si", 0.3333, 0.1667, 0.3862], ["Si", 0.5, 0.5, 0.3862], ["Si", 0.6667, 0.8333, 0.3862], ["Si", 0.5, 1.0, 0.3862], ["Si", 0.6667, 0.3333, 0.3862], ["Si", 0.8333, 0.6667, 0.3862], ["Si", 0.8333, 0.1667, 0.3862], ["C", 0.1667, 0.6667, 0.3722], ["C", 0.3333, 0.0, 0.3722], ["C", 0.1667, 0.1667, 0.3722], ["C", 0.3333, 0.5, 0.3722], ["C", 0.5, 0.8333, 0.3722], ["C", 0.5, 0.3333, 0.3722], ["C", 0.6667, 0.6667, 0.3722], ["C", 0.8333, 0.0, 0.3722], ["C", 0.6667, 0.1667, 0.3722], ["C", 0.8333, 0.5, 0.3722], ["C", 0.0, 0.8333, 0.3722], ["C", 0.0, 0.3333, 0.3722], ["H", 0.1667, 0.6667, 0.3483], ["H", 0.3333, 0.0, 0.3483], ["H", 0.1667, 0.1667, 0.3483], ["H", 0.3333, 0.5, 0.3483], ["H", 0.5, 0.8333, 0.3483], ["H", 0.5, 0.3333, 0.3483], ["H", 0.6667, 0.6667, 0.3483], ["H", 0.8333, 0.0, 0.3483], ["H", 0.6667, 0.1667, 0.3483], ["H", 0.8333, 0.5, 0.3483], ["H", 0.0, 0.8333, 0.3483], ["H", 0.0, 0.3333, 0.3483], ["Si", 0.0005, 0.5086, 0.9993], ["Si", 0.1686, 0.8447, 0.0002], ["Si", 0.0026, 0.0088, 0.0], ["Si", 0.174, 0.3438, 0.9981], ["Si", 0.3384, 0.6706, 0.0], ["Si", 0.3389, 0.1735, 0.9987], ["Si", 0.5025, 0.5059, 0.9997], ["Si", 0.6737, 0.8453, 0.0011], ["Si", 0.5013, 0.9985, 0.9989], ["Si", 0.6703, 0.3358, 0.9994], ["Si", 0.8382, 0.6732, 0.9995], ["Si", 0.8384, 0.1753, 0.9996], ["C", 0.1696, 0.6741, 0.0122], ["C", 0.3375, 0.0059, 0.0133], ["C", 0.1719, 0.1742, 0.0128], ["C", 0.3369, 0.5053, 0.0145], ["C", 0.5027, 0.8357, 0.0147], ["C", 0.5045, 0.3385, 0.013], ["C", 0.6712, 0.6738, 0.0128], ["C", 0.838, 0.0094, 0.0147], ["C", 0.6678, 0.1682, 0.0133], ["C", 0.8342, 0.5041, 0.014], ["C", 0.0015, 0.8399, 0.0143], ["C", 0.0047, 0.3424, 0.0127], ["Si", 0.167, 0.6677, 0.0556], ["Si", 0.3341, 0.0011, 0.0558], ["Si", 0.1678, 0.1683, 0.0554], ["Si", 0.3338, 0.5006, 0.0561], ["Si", 0.5004, 0.8335, 0.0563], ["Si", 0.5006, 0.3339, 0.0556], ["Si", 0.6674, 0.6678, 0.0557], ["Si", 0.8341, 0.0018, 0.0564], ["Si", 0.6667, 0.1666, 0.0557], ["Si", 0.8333, 0.5004, 0.056], ["Si", 0.0001, 0.8345, 0.0562], ["Si", 0.0009, 0.335, 0.0555], ["C", 0.1667, 0.5, 0.07], ["C", 0.3333, 0.8333, 0.07], ["C", 0.1667, 1.0, 0.07], ["C", 0.3333, 0.3333, 0.07], ["C", 0.5, 0.6667, 0.07], ["C", 0.5, 0.1667, 0.07], ["C", 0.6667, 0.5, 0.07], ["C", 0.8333, 0.8333, 0.07], ["C", 0.6667, 1.0, 0.07], ["C", 0.8333, 0.3333, 0.07], ["C", 0.0, 0.6667, 0.07], ["C", 0.0, 0.1667, 0.07], ["Si", 0.1667, 0.5, 0.1122], ["Si", 0.3333, 0.8333, 0.1122], ["Si", 0.1667, 1.0, 0.1122], ["Si", 0.3333, 0.3333, 0.1122], ["Si", 0.5, 0.6667, 0.1122], ["Si", 0.5, 0.1667, 0.1122], ["Si", 0.6667, 0.5, 0.1122], ["Si", 0.8333, 0.8333, 0.1122], ["Si", 0.6667, 1.0, 0.1122], ["Si", 0.8333, 0.3333, 0.1122], ["Si", 0.0, 0.6667, 0.1122], ["Si", 0.0, 0.1667, 0.1122], ["C", 0.1667, 0.6667, 0.1263], ["C", 0.3333, 0.0, 0.1263], ["C", 0.1667, 0.1667, 0.1263], ["C", 0.3333, 0.5, 0.1263], ["C", 0.5, 0.8333, 0.1263], ["C", 0.5, 0.3333, 0.1263], ["C", 0.6667, 0.6667, 0.1263], ["C", 0.8333, 0.0, 0.1263], ["C", 0.6667, 0.1667, 0.1263], ["C", 0.8333, 0.5, 0.1263], ["C", 0.0, 0.8333, 0.1263], ["C", 0.0, 0.3333, 0.1263], ["Si", 0.1667, 0.6667, 0.1683], ["Si", 0.3333, 0.0, 0.1683], ["Si", 0.1667, 0.1667, 0.1683], ["Si", 0.3333, 0.5, 0.1683], ["Si", 0.5, 0.8333, 0.1683], ["Si", 0.5, 0.3333, 0.1683], ["Si", 0.6667, 0.6667, 0.1683], ["Si", 0.8333, 0.0, 0.1683], ["Si", 0.6667, 0.1667, 0.1683], ["Si", 0.8333, 0.5, 0.1683], ["Si", 0.0, 0.8333, 0.1683], ["Si", 0.0, 0.3333, 0.1683], ["C", 1.0, 0.5, 0.1822], ["C", 0.1667, 0.8333, 0.1822], ["C", 0.0, 0.0, 0.1822], ["C", 0.1667, 0.3333, 0.1822], ["C", 0.3333, 0.6667, 0.1822], ["C", 0.3333, 0.1667, 0.1822], ["C", 0.5, 0.5, 0.1822], ["C", 0.6667, 0.8333, 0.1822], ["C", 0.5, 1.0, 0.1822], ["C", 0.6667, 0.3333, 0.1822], ["C", 0.8333, 0.6667, 0.1822], ["C", 0.8333, 0.1667, 0.1822], ["Si", 1.0, 0.5, 0.2244], ["Si", 0.1667, 0.8333, 0.2244], ["Si", 0.0, 0.0, 0.2244], ["Si", 0.1667, 0.3333, 0.2244], ["Si", 0.3333, 0.6667, 0.2244], ["Si", 0.3333, 0.1667, 0.2244], ["Si", 0.5, 0.5, 0.2244], ["Si", 0.6667, 0.8333, 0.2244], ["Si", 0.5, 1.0, 0.2244], ["Si", 0.6667, 0.3333, 0.2244], ["Si", 0.8333, 0.6667, 0.2244], ["Si", 0.8333, 0.1667, 0.2244], ["C", 0.1667, 0.6667, 0.2385], ["C", 0.3333, 0.0, 0.2385], ["C", 0.1667, 0.1667, 0.2385], ["C", 0.3333, 0.5, 0.2385], ["C", 0.5, 0.8333, 0.2385], ["C", 0.5, 0.3333, 0.2385], ["C", 0.6667, 0.6667, 0.2385], ["C", 0.8333, 0.0, 0.2385], ["C", 0.6667, 0.1667, 0.2385], ["C", 0.8333, 0.5, 0.2385], ["C", 0.0, 0.8333, 0.2385], ["C", 0.0, 0.3333, 0.2385], ["H", 0.1667, 0.6667, 0.2623], ["H", 0.3333, 0.0, 0.2623], ["H", 0.1667, 0.1667, 0.2623], ["H", 0.3333, 0.5, 0.2623], ["H", 0.5, 0.8333, 0.2623], ["H", 0.5, 0.3333, 0.2623], ["H", 0.6667, 0.6667, 0.2623], ["H", 0.8333, 0.0, 0.2623], ["H", 0.6667, 0.1667, 0.2623], ["H", 0.8333, 0.5, 0.2623], ["H", 0.0, 0.8333, 0.2623], ["H", 0.0, 0.3333, 0.2623], ["O", 0.1945, 0.2005, 0.6998], ["O", 0.109, 0.9873, 0.9114], ["O", 0.0412, 0.6017, 0.8601], ["Al", 0.9066, 0.9849, 0.7451], ["O", 0.7073, 0.2337, 0.915], ["Al", 0.2371, 0.0195, 0.9379], ["O", 0.047, 0.4402, 0.7023], ["O", 0.0904, 0.3152, 0.8619], ["Al", 0.4913, 0.9127, 0.8367], ["O", 0.7643, 0.1541, 0.8561], ["Al", 0.5904, 0.9785, 0.7709], ["O", 0.3471, 0.1687, 0.962], ["O", 0.0737, 0.7015, 0.7416], ["O", 0.742, 0.5205, 0.8496], ["O", 0.7572, 0.9998, 0.7596], ["O", 0.9033, 0.6673, 0.9082], ["O", 0.0142, 0.0181, 0.647], ["Al", 0.8553, 0.3403, 0.941], ["O", 0.433, 0.8123, 0.7588], ["Al", 0.6937, 0.8545, 0.6878], ["Al", 0.7499, 0.6349, 0.7236], ["Al", 0.3658, 0.1312, 0.8469], ["Al", 0.9459, 0.2225, 0.8351], ["Al", 0.5992, 0.3118, 0.7612], ["O", 0.4058, 0.2234, 0.7582], ["O", 0.1784, 0.7541, 0.9156], ["O", 0.5043, 0.671, 0.9226], ["Mg", 0.8446, 0.2149, 0.7429], ["Al", 0.688, 0.2346, 0.8269], ["Al", 0.9525, 0.4821, 0.7915], ["O", 0.8422, 0.1834, 0.6468], ["Mg", 0.5575, 0.4003, 0.8716], ["O", 0.2983, 0.4882, 0.6958], ["O", 0.5633, 0.9144, 0.6969], ["O", 0.6286, 0.6951, 0.7104], ["Al", 0.1801, 0.8426, 0.7157], ["O", 0.9929, 0.0159, 0.9641], ["O", 0.1948, 0.3705, 0.9624], ["O", 0.1844, 0.3661, 0.6482], ["O", 0.9002, 0.4113, 0.755], ["O", 0.2558, 0.4151, 0.9056], ["Al", 0.8419, 0.3207, 0.6672], ["O", 0.3243, 0.672, 0.6482], ["O", 0.5565, 0.9255, 0.9056], ["O", 0.3497, 0.1946, 0.6468], ["O", 0.3957, 0.0613, 0.9159], ["O", 0.256, 0.1058, 0.8136], ["Al", 0.1762, 0.5171, 0.6704], ["Al", 0.507, 0.2487, 0.6687], ["O", 0.6661, 0.8373, 0.6493], ["O", 0.8721, 0.969, 0.703], ["Al", 0.9448, 0.8562, 0.8987], ["O", 0.0009, 0.4875, 0.6489], ["O", 0.4852, 0.4905, 0.6467], ["Al", 0.1581, 0.3453, 0.7223], ["O", 0.4986, 0.5087, 0.9634], ["O", 0.6814, 0.3274, 0.9626], ["O", 0.5843, 0.0463, 0.8079], ["Al", 0.009, 0.7822, 0.7704], ["O", 0.9084, 0.6276, 0.7951], ["O", 0.7633, 0.2365, 0.7012], ["Al", 0.2926, 0.3991, 0.8632], ["Al", 0.0157, 0.6934, 0.9415], ["O", 0.8775, 0.3275, 0.8151], ["Al", 0.0623, 0.3042, 0.9016], ["O", 0.6771, 0.3245, 0.6491], ["O", 0.329, 0.7118, 0.8816], ["O", 0.9828, 0.518, 0.9618], ["O", 0.4805, 0.9914, 0.6466], ["O", 0.3566, 0.6721, 0.9631], ["O", 0.4761, 0.5663, 0.8658], ["Al", 0.2145, 0.4343, 0.7903], ["O", 0.0125, 0.1903, 0.7392], ["O", 0.2075, 0.8613, 0.7859], ["Mg", 0.7865, 0.8473, 0.8389], ["Al", 0.7249, 0.105, 0.8941], ["Al", 0.9044, 0.636, 0.8676], ["Al", 0.4056, 0.842, 0.6705], ["Al", 0.8542, 0.0003, 0.9409], ["O", 0.2646, 0.7637, 0.6964], ["O", 0.684, 0.8749, 0.964], ["O", 0.8501, 0.6745, 0.9629], ["O", 0.0087, 0.4312, 0.9116], ["O", 0.3332, 0.4734, 0.8204], ["O", 0.1455, 0.5608, 0.7903], ["Al", 0.2603, 0.0471, 0.7749], ["Al", 0.3436, 0.3773, 0.6714], ["O", 0.5762, 0.4045, 0.9141], ["O", 0.4015, 0.7537, 0.8151], ["O", 0.4617, 0.3437, 0.6953], ["O", 0.7967, 0.8519, 0.9154], ["O", 0.9283, 0.0441, 0.8304], ["Al", 0.5021, 0.7275, 0.8861], ["Al", 0.0424, 0.0311, 0.6847], ["O", 0.673, 0.4755, 0.7432], ["O", 0.2727, 0.4576, 0.7525], ["O", 0.1368, 0.7954, 0.6456], ["O", 0.4947, 0.9703, 0.9632], ["Al", 0.5945, 0.0876, 0.7097], ["O", 0.8713, 0.789, 0.7468], ["Al", 0.3544, 0.8937, 0.896], ["O", 0.0831, 0.2622, 0.8019], ["Al", 0.3503, 0.5044, 0.9412], ["O", 0.0532, 0.9903, 0.7757], ["O", 0.0666, 0.8797, 0.6925], ["O", 0.8977, 0.1328, 0.9096], ["Al", 0.4882, 0.6445, 0.8281], ["O", 0.8493, 0.1868, 0.9626], ["O", 0.879, 0.5934, 0.6991], ["Al", 0.5504, 0.2424, 0.9299], ["Al", 0.2851, 0.7462, 0.7856], ["Mg", 0.675, 0.6082, 0.9328], ["O", 0.6548, 0.6675, 0.8123], ["Mg", 0.4286, 0.6397, 0.7293], ["Al", 0.5159, 0.8296, 0.9447], ["O", 0.5536, 0.2335, 0.8488], ["O", 0.6624, 0.3612, 0.798], ["O", 0.3381, 0.2631, 0.8641], ["O", 0.5964, 0.8328, 0.8523], ["Al", 0.3503, 0.1827, 0.7185], ["Al", 0.1368, 0.6047, 0.8911], ["Al", 0.0833, 0.0999, 0.8086], ["O", 0.1535, 0.856, 0.9632], ["O", 0.3749, 0.9618, 0.8573], ["Al", 0.9803, 0.7252, 0.6686], ["O", 0.9203, 0.8087, 0.8607], ["Al", 0.7266, 0.5463, 0.8114], ["Al", 0.9666, 0.5275, 0.7241], ["O", 0.2429, 0.0025, 0.7353], ["O", 0.4545, 0.1119, 0.6968], ["O", 0.8334, 0.6775, 0.6462], ["O", 0.61, 0.1361, 0.7494]]}, "structure_after_r2scan": {"lattice_angstrom": [[9.228, 5.328, 0.0], [-9.228, 5.328, 0.0], [0.0, 0.0, 44.877]], "sites_fractional": [["Si", 0.9991, 0.4986, 0.6099], ["Si", 0.1591, 0.8259, 0.6104], ["Si", 0.0006, 0.9997, 0.6119], ["Si", 0.1662, 0.3353, 0.6108], ["Si", 0.3309, 0.6627, 0.6099], ["Si", 0.3324, 0.168, 0.6103], ["Si", 0.4982, 0.4988, 0.6113], ["Si", 0.6658, 0.831, 0.6131], ["Si", 0.4935, 0.9937, 0.6108], ["Si", 0.6667, 0.3295, 0.6112], ["Si", 0.8298, 0.6671, 0.6102], ["Si", 0.8338, 0.1656, 0.6115], ["C", 0.1655, 0.6632, 0.596], ["C", 0.3283, 0.9976, 0.5974], ["C", 0.166, 0.168, 0.5974], ["C", 0.3325, 0.4988, 0.5963], ["C", 0.4987, 0.83, 0.5974], ["C", 0.502, 0.3329, 0.597], ["C", 0.6635, 0.6654, 0.5972], ["C", 0.8323, 0.9982, 0.5982], ["C", 0.6637, 0.1622, 0.5976], ["C", 0.8316, 0.4979, 0.5974], ["C", 0.9975, 0.833, 0.5963], ["C", 0.9994, 0.3327, 0.5967], ["Si", 0.1664, 0.6657, 0.5543], ["Si", 0.332, 0.9996, 0.5549], ["Si", 0.1663, 0.1669, 0.5549], ["Si", 0.3332, 0.4999, 0.5545], ["Si", 0.5001, 0.8325, 0.555], ["Si", 0.501, 0.3335, 0.5548], ["Si", 0.6659, 0.6667, 0.555], ["Si", 0.8329, 0.9992, 0.5554], ["Si", 0.6659, 0.1656, 0.555], ["Si", 0.8328, 0.4993, 0.5548], ["Si", 0.9996, 0.8337, 0.5546], ["Si", 0.0003, 0.3333, 0.5546], ["C", 0.1667, 0.5, 0.5406], ["C", 0.3333, 0.8333, 0.5406], ["C", 0.1667, 1.0, 0.5406], ["C", 0.3333, 0.3333, 0.5406], ["C", 0.5, 0.6667, 0.5406], ["C", 0.5, 0.1667, 0.5406], ["C", 0.6667, 0.5, 0.5406], ["C", 0.8333, 0.8333, 0.5406], ["C", 0.6667, 1.0, 0.5406], ["C", 0.8333, 0.3333, 0.5406], ["C", 0.0, 0.6667, 0.5406], ["C", 0.0, 0.1667, 0.5406], ["Si", 0.1667, 0.5, 0.4984], ["Si", 0.3333, 0.8333, 0.4984], ["Si", 0.1667, 1.0, 0.4984], ["Si", 0.3333, 0.3333, 0.4984], ["Si", 0.5, 0.6667, 0.4984], ["Si", 0.5, 0.1667, 0.4984], ["Si", 0.6667, 0.5, 0.4984], ["Si", 0.8333, 0.8333, 0.4984], ["Si", 0.6667, 1.0, 0.4984], ["Si", 0.8333, 0.3333, 0.4984], ["Si", 0.0, 0.6667, 0.4984], ["Si", 0.0, 0.1667, 0.4984], ["C", 0.1667, 0.6667, 0.4844], ["C", 0.3333, 0.0, 0.4844], ["C", 0.1667, 0.1667, 0.4844], ["C", 0.3333, 0.5, 0.4844], ["C", 0.5, 0.8333, 0.4844], ["C", 0.5, 0.3333, 0.4844], ["C", 0.6667, 0.6667, 0.4844], ["C", 0.8333, 0.0, 0.4844], ["C", 0.6667, 0.1667, 0.4844], ["C", 0.8333, 0.5, 0.4844], ["C", 0.0, 0.8333, 0.4844], ["C", 0.0, 0.3333, 0.4844], ["Si", 0.1667, 0.6667, 0.4423], ["Si", 0.3333, 0.0, 0.4423], ["Si", 0.1667, 0.1667, 0.4423], ["Si", 0.3333, 0.5, 0.4423], ["Si", 0.5, 0.8333, 0.4423], ["Si", 0.5, 0.3333, 0.4423], ["Si", 0.6667, 0.6667, 0.4423], ["Si", 0.8333, 0.0, 0.4423], ["Si", 0.6667, 0.1667, 0.4423], ["Si", 0.8333, 0.5, 0.4423], ["Si", 0.0, 0.8333, 0.4423], ["Si", 0.0, 0.3333, 0.4423], ["C", 1.0, 0.5, 0.4284], ["C", 0.1667, 0.8333, 0.4284], ["C", 0.0, 0.0, 0.4284], ["C", 0.1667, 0.3333, 0.4284], ["C", 0.3333, 0.6667, 0.4284], ["C", 0.3333, 0.1667, 0.4284], ["C", 0.5, 0.5, 0.4284], ["C", 0.6667, 0.8333, 0.4284], ["C", 0.5, 1.0, 0.4284], ["C", 0.6667, 0.3333, 0.4284], ["C", 0.8333, 0.6667, 0.4284], ["C", 0.8333, 0.1667, 0.4284], ["Si", 1.0, 0.5, 0.3862], ["Si", 0.1667, 0.8333, 0.3862], ["Si", 0.0, 0.0, 0.3862], ["Si", 0.1667, 0.3333, 0.3862], ["Si", 0.3333, 0.6667, 0.3862], ["Si", 0.3333, 0.1667, 0.3862], ["Si", 0.5, 0.5, 0.3862], ["Si", 0.6667, 0.8333, 0.3862], ["Si", 0.5, 1.0, 0.3862], ["Si", 0.6667, 0.3333, 0.3862], ["Si", 0.8333, 0.6667, 0.3862], ["Si", 0.8333, 0.1667, 0.3862], ["C", 0.1667, 0.6667, 0.3722], ["C", 0.3333, 0.0, 0.3722], ["C", 0.1667, 0.1667, 0.3722], ["C", 0.3333, 0.5, 0.3722], ["C", 0.5, 0.8333, 0.3722], ["C", 0.5, 0.3333, 0.3722], ["C", 0.6667, 0.6667, 0.3722], ["C", 0.8333, 0.0, 0.3722], ["C", 0.6667, 0.1667, 0.3722], ["C", 0.8333, 0.5, 0.3722], ["C", 0.0, 0.8333, 0.3722], ["C", 0.0, 0.3333, 0.3722], ["H", 0.1667, 0.6667, 0.3483], ["H", 0.3333, 0.0, 0.3483], ["H", 0.1667, 0.1667, 0.3483], ["H", 0.3333, 0.5, 0.3483], ["H", 0.5, 0.8333, 0.3483], ["H", 0.5, 0.3333, 0.3483], ["H", 0.6667, 0.6667, 0.3483], ["H", 0.8333, 0.0, 0.3483], ["H", 0.6667, 0.1667, 0.3483], ["H", 0.8333, 0.5, 0.3483], ["H", 0.0, 0.8333, 0.3483], ["H", 0.0, 0.3333, 0.3483], ["Si", 0.9982, 0.503, 0.9995], ["Si", 0.1664, 0.8388, 0.0004], ["Si", 0.9999, 0.0038, 0.9999], ["Si", 0.1712, 0.3392, 0.9988], ["Si", 0.3362, 0.6663, 0.0003], ["Si", 0.3365, 0.1677, 0.9986], ["Si", 0.4998, 0.5004, 1.0], ["Si", 0.672, 0.8407, 0.0009], ["Si", 0.5003, 0.9946, 0.999], ["Si", 0.6677, 0.3315, 0.9996], ["Si", 0.8361, 0.6685, 0.9994], ["Si", 0.8369, 0.1729, 0.9998], ["C", 0.1677, 0.6696, 0.0123], ["C", 0.3357, 0.0013, 0.0132], ["C", 0.1697, 0.1695, 0.0125], ["C", 0.3353, 0.5015, 0.0148], ["C", 0.5017, 0.8321, 0.0146], ["C", 0.5018, 0.3338, 0.013], ["C", 0.6691, 0.6697, 0.0127], ["C", 0.836, 0.0057, 0.0144], ["C", 0.6659, 0.1649, 0.0136], ["C", 0.8323, 0.5003, 0.014], ["C", 0.9999, 0.836, 0.0142], ["C", 0.0036, 0.3389, 0.0134], ["Si", 0.1666, 0.6668, 0.0556], ["Si", 0.3338, 0.0003, 0.0557], ["Si", 0.1675, 0.1673, 0.0553], ["Si", 0.3336, 0.5001, 0.0562], ["Si", 0.5004, 0.833, 0.0563], ["Si", 0.5, 0.3329, 0.0556], ["Si", 0.6671, 0.6671, 0.0556], ["Si", 0.8337, 0.0012, 0.0562], ["Si", 0.6662, 0.1659, 0.0557], ["Si", 0.8328, 0.4996, 0.056], ["Si", 0.9997, 0.8338, 0.0561], ["Si", 0.0007, 0.3346, 0.0557], ["C", 0.1667, 0.5, 0.07], ["C", 0.3333, 0.8333, 0.07], ["C", 0.1667, 1.0, 0.07], ["C", 0.3333, 0.3333, 0.07], ["C", 0.5, 0.6667, 0.07], ["C", 0.5, 0.1667, 0.07], ["C", 0.6667, 0.5, 0.07], ["C", 0.8333, 0.8333, 0.07], ["C", 0.6667, 1.0, 0.07], ["C", 0.8333, 0.3333, 0.07], ["C", 0.0, 0.6667, 0.07], ["C", 0.0, 0.1667, 0.07], ["Si", 0.1667, 0.5, 0.1122], ["Si", 0.3333, 0.8333, 0.1122], ["Si", 0.1667, 1.0, 0.1122], ["Si", 0.3333, 0.3333, 0.1122], ["Si", 0.5, 0.6667, 0.1122], ["Si", 0.5, 0.1667, 0.1122], ["Si", 0.6667, 0.5, 0.1122], ["Si", 0.8333, 0.8333, 0.1122], ["Si", 0.6667, 1.0, 0.1122], ["Si", 0.8333, 0.3333, 0.1122], ["Si", 0.0, 0.6667, 0.1122], ["Si", 0.0, 0.1667, 0.1122], ["C", 0.1667, 0.6667, 0.1263], ["C", 0.3333, 0.0, 0.1263], ["C", 0.1667, 0.1667, 0.1263], ["C", 0.3333, 0.5, 0.1263], ["C", 0.5, 0.8333, 0.1263], ["C", 0.5, 0.3333, 0.1263], ["C", 0.6667, 0.6667, 0.1263], ["C", 0.8333, 0.0, 0.1263], ["C", 0.6667, 0.1667, 0.1263], ["C", 0.8333, 0.5, 0.1263], ["C", 0.0, 0.8333, 0.1263], ["C", 0.0, 0.3333, 0.1263], ["Si", 0.1667, 0.6667, 0.1683], ["Si", 0.3333, 0.0, 0.1683], ["Si", 0.1667, 0.1667, 0.1683], ["Si", 0.3333, 0.5, 0.1683], ["Si", 0.5, 0.8333, 0.1683], ["Si", 0.5, 0.3333, 0.1683], ["Si", 0.6667, 0.6667, 0.1683], ["Si", 0.8333, 0.0, 0.1683], ["Si", 0.6667, 0.1667, 0.1683], ["Si", 0.8333, 0.5, 0.1683], ["Si", 0.0, 0.8333, 0.1683], ["Si", 0.0, 0.3333, 0.1683], ["C", 1.0, 0.5, 0.1822], ["C", 0.1667, 0.8333, 0.1822], ["C", 0.0, 0.0, 0.1822], ["C", 0.1667, 0.3333, 0.1822], ["C", 0.3333, 0.6667, 0.1822], ["C", 0.3333, 0.1667, 0.1822], ["C", 0.5, 0.5, 0.1822], ["C", 0.6667, 0.8333, 0.1822], ["C", 0.5, 1.0, 0.1822], ["C", 0.6667, 0.3333, 0.1822], ["C", 0.8333, 0.6667, 0.1822], ["C", 0.8333, 0.1667, 0.1822], ["Si", 1.0, 0.5, 0.2244], ["Si", 0.1667, 0.8333, 0.2244], ["Si", 0.0, 0.0, 0.2244], ["Si", 0.1667, 0.3333, 0.2244], ["Si", 0.3333, 0.6667, 0.2244], ["Si", 0.3333, 0.1667, 0.2244], ["Si", 0.5, 0.5, 0.2244], ["Si", 0.6667, 0.8333, 0.2244], ["Si", 0.5, 1.0, 0.2244], ["Si", 0.6667, 0.3333, 0.2244], ["Si", 0.8333, 0.6667, 0.2244], ["Si", 0.8333, 0.1667, 0.2244], ["C", 0.1667, 0.6667, 0.2385], ["C", 0.3333, 0.0, 0.2385], ["C", 0.1667, 0.1667, 0.2385], ["C", 0.3333, 0.5, 0.2385], ["C", 0.5, 0.8333, 0.2385], ["C", 0.5, 0.3333, 0.2385], ["C", 0.6667, 0.6667, 0.2385], ["C", 0.8333, 0.0, 0.2385], ["C", 0.6667, 0.1667, 0.2385], ["C", 0.8333, 0.5, 0.2385], ["C", 0.0, 0.8333, 0.2385], ["C", 0.0, 0.3333, 0.2385], ["H", 0.1667, 0.6667, 0.2623], ["H", 0.3333, 0.0, 0.2623], ["H", 0.1667, 0.1667, 0.2623], ["H", 0.3333, 0.5, 0.2623], ["H", 0.5, 0.8333, 0.2623], ["H", 0.5, 0.3333, 0.2623], ["H", 0.6667, 0.6667, 0.2623], ["H", 0.8333, 0.0, 0.2623], ["H", 0.6667, 0.1667, 0.2623], ["H", 0.8333, 0.5, 0.2623], ["H", 0.0, 0.8333, 0.2623], ["H", 0.0, 0.3333, 0.2623], ["O", 0.1759, 0.1515, 0.7039], ["O", 0.0931, 0.9603, 0.912], ["O", 0.0309, 0.5722, 0.8603], ["Al", 0.8891, 0.951, 0.7452], ["O", 0.696, 0.2156, 0.9158], ["Al", 0.2286, 0.0044, 0.9378], ["O", 0.0089, 0.4198, 0.6978], ["O", 0.0745, 0.2813, 0.8632], ["Al", 0.474, 0.8799, 0.8371], ["O", 0.7516, 0.1252, 0.8569], ["Al", 0.5732, 0.9455, 0.7707], ["O", 0.3446, 0.1565, 0.9615], ["O", 0.0505, 0.6647, 0.7415], ["O", 0.7291, 0.4874, 0.85], ["O", 0.7402, 0.9672, 0.7594], ["O", 0.895, 0.6401, 0.9081], ["O", 0.0125, 0.0074, 0.6477], ["Al", 0.8452, 0.3298, 0.9416], ["O", 0.416, 0.7757, 0.7594], ["Al", 0.6766, 0.8268, 0.6879], ["Al", 0.7315, 0.6044, 0.7231], ["Al", 0.3518, 0.101, 0.8471], ["Al", 0.932, 0.1893, 0.8357], ["Al", 0.5837, 0.2802, 0.7614], ["O", 0.3901, 0.1911, 0.7584], ["O", 0.1687, 0.7341, 0.9157], ["O", 0.4952, 0.6542, 0.9232], ["Mg", 0.8301, 0.1833, 0.7427], ["Al", 0.6737, 0.2013, 0.8271], ["Al", 0.9388, 0.4482, 0.7915], ["O", 0.8453, 0.1854, 0.6472], ["Mg", 0.544, 0.3683, 0.8721], ["O", 0.2704, 0.4514, 0.6979], ["O", 0.545, 0.8875, 0.697], ["O", 0.6099, 0.6658, 0.7105], ["Al", 0.1623, 0.8037, 0.7161], ["O", 0.9891, 0.0058, 0.9638], ["O", 0.1901, 0.3627, 0.963], ["O", 0.1798, 0.3578, 0.6482], ["O", 0.8837, 0.3775, 0.7552], ["O", 0.2432, 0.3918, 0.9063], ["Al", 0.8486, 0.3163, 0.6704], ["O", 0.3198, 0.6571, 0.648], ["O", 0.5447, 0.9069, 0.906], ["O", 0.3458, 0.1927, 0.647], ["O", 0.3835, 0.0411, 0.9155], ["O", 0.2411, 0.0703, 0.8138], ["Al", 0.1661, 0.5086, 0.672], ["Al", 0.5008, 0.2381, 0.6694], ["O", 0.66, 0.8261, 0.6493], ["O", 0.8559, 0.936, 0.7035], ["Al", 0.9347, 0.8261, 0.8976], ["O", 0.997, 0.4941, 0.6482], ["O", 0.4831, 0.4881, 0.6472], ["Al", 0.1601, 0.2956, 0.7251], ["O", 0.4928, 0.4966, 0.9637], ["O", 0.6758, 0.3219, 0.9627], ["O", 0.5684, 0.0122, 0.808], ["Al", 0.9914, 0.7477, 0.7706], ["O", 0.8932, 0.5933, 0.7955], ["O", 0.7493, 0.2102, 0.7018], ["Al", 0.2776, 0.3684, 0.8643], ["Al", 0.0101, 0.6799, 0.9419], ["O", 0.8633, 0.294, 0.8152], ["Al", 0.0486, 0.2798, 0.9029], ["O", 0.6697, 0.3164, 0.6498], ["O", 0.3177, 0.6881, 0.8823], ["O", 0.9789, 0.5101, 0.962], ["O", 0.4716, 0.9759, 0.6469], ["O", 0.3536, 0.6653, 0.9635], ["O", 0.4614, 0.5374, 0.8668], ["Al", 0.2018, 0.3992, 0.7914], ["O", 0.9971, 0.159, 0.7402], ["O", 0.1893, 0.8239, 0.7861], ["Mg", 0.7706, 0.8139, 0.8392], ["Al", 0.7124, 0.0852, 0.8953], ["Al", 0.8925, 0.6035, 0.8674], ["Al", 0.3908, 0.8229, 0.6698], ["Al", 0.848, 0.9678, 0.9394], ["O", 0.2436, 0.7234, 0.6952], ["O", 0.6811, 0.8655, 0.9633], ["O", 0.847, 0.668, 0.9627], ["O", 0.9969, 0.409, 0.9122], ["O", 0.3169, 0.441, 0.8221], ["O", 0.1321, 0.5245, 0.7897], ["Al", 0.2468, 0.011, 0.7749], ["Al", 0.339, 0.3677, 0.6698], ["O", 0.5633, 0.3832, 0.9144], ["O", 0.3846, 0.7195, 0.8159], ["O", 0.4408, 0.3214, 0.6961], ["O", 0.7855, 0.8203, 0.9143], ["O", 0.9129, 0.0099, 0.8304], ["Al", 0.4879, 0.6995, 0.8864], ["Al", 0.0264, 0.9929, 0.6852], ["O", 0.6621, 0.4433, 0.7427], ["O", 0.2683, 0.416, 0.7544], ["O", 0.1378, 0.7921, 0.6458], ["O", 0.4947, 0.9652, 0.9633], ["Al", 0.5815, 0.0629, 0.7093], ["O", 0.8516, 0.7554, 0.7475], ["Al", 0.3432, 0.8714, 0.8965], ["O", 0.0693, 0.2284, 0.8028], ["Al", 0.3434, 0.4903, 0.9416], ["O", 0.0416, 0.9586, 0.7751], ["O", 0.0497, 0.8422, 0.6933], ["O", 0.8831, 0.1063, 0.9109], ["Al", 0.4724, 0.6117, 0.8291], ["O", 0.8481, 0.1905, 0.9636], ["O", 0.8551, 0.5644, 0.6984], ["Al", 0.5384, 0.2231, 0.9312], ["Al", 0.2688, 0.7112, 0.7863], ["Mg", 0.6655, 0.5861, 0.9331], ["O", 0.6374, 0.6314, 0.8132], ["Mg", 0.4124, 0.6043, 0.7308], ["Al", 0.5101, 0.8192, 0.9449], ["O", 0.5397, 0.202, 0.849], ["O", 0.6469, 0.3279, 0.7982], ["O", 0.3247, 0.233, 0.8646], ["O", 0.5813, 0.8022, 0.8527], ["Al", 0.3373, 0.1484, 0.7187], ["Al", 0.1261, 0.5815, 0.8918], ["Al", 0.0687, 0.0653, 0.8086], ["O", 0.1502, 0.8447, 0.9633], ["O", 0.3593, 0.9319, 0.8575], ["Al", 0.9733, 0.6918, 0.6674], ["O", 0.9086, 0.7761, 0.86], ["Al", 0.7114, 0.5121, 0.8118], ["Al", 0.9333, 0.4926, 0.7242], ["O", 0.2423, 0.9645, 0.7356], ["O", 0.4469, 0.0946, 0.6962], ["O", 0.831, 0.6696, 0.6461], ["O", 0.593, 0.1039, 0.7495]]}, "definitions": "The barrier for holes is the channel's valence edge less the insulator's, and that for electrons is the insulator's conduction edge less the channel's. By our own rule, the glass's valence edge passes over one filled level for every 20 anions, which in oxides usually puts it 0.2 to 0.7 eV under the highest, and with nitrogen can put it further. Its conduction edge passes over up to as many empty levels that are spread over fewer than ten atoms.", "run_times": ["r²SCAN and HSE06 on the channel's crystal (8 atoms): 8 s on 16 vCPUs (Intel Xeon).", "melt, quench and vibrations of the glass with PET-MAD, 6 runs (125 atoms): 3,907 to 4,171 s each on 4 vCPUs (AMD EPYC).", "r²SCAN relaxation of the glass in the DFT code, 6 runs (125 atoms): 93 to 195 s each on 16 vCPUs (AMD EPYC).", "levels of the glass in the DFT code, once with HSE06 and twice with dielectric-dependent PBE0, 6 runs (125 atoms): 194 to 330 s each on 16 vCPUs (AMD EPYC).", "melt and quench of the insulator on the channel with PET-MAD, 10 runs (300 atoms): 1,338 to 4,413 s each on 16 vCPUs (AMD EPYC).", "r²SCAN relaxation of the stack in the DFT code, 10 runs (396 atoms): 213 to 450 s each on 16 vCPUs (Intel Xeon)."]}